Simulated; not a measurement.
{"formula": "GaAs", "space_group": "F-43m", "property": "second-order optical susceptibility", "method": {"name": "r²SCAN perturbation theory to third order, for the electrons at low frequency with the ions held", "program": "The DFT code, with our own scripts for the figures over directions", "known_error": "In our tests on CdTe, ZnGeP₂, GaAs and ZnO, whose gaps in r²SCAN are under 1.5 eV, the largest entries were 1.2, 1.2, 1.35 and 3.2 times those measured with infrared light (ZnO's by Zu et al., arXiv:2304.14532), and a smaller entry was far rougher."}, "notes": ["The response has local fields but no excitons, and keeps r²SCAN's own gap, which is about 1.0 eV on its k-mesh, though a mesh can miss the band edges.", "d is half of χ⁽²⁾, in Voigt's notation with x, y and z along a, b and c. Symmetry, and Kleinman's at low frequency, gives the entries that aren't listed, and all change sign in the inverted crystal.", "A powder's d is Kurtz and Perry's root mean square over orientations, which ignores phase matching. The largest d is a size, without its sign.", "A direction in square brackets is a lattice vector's."], "structure": {"cell": {"a": 5.666}, "sites": [["Ga", "4a", 0, 0, 0], ["As", "4c", 0.25, 0.25, 0.25]], "relaxed_in": "r²SCAN", "starting_structure": "a measured one from the Crystallography Open Database"}, "values": {"powder_d_pm_per_V": 94.7, "largest_d_with_pump_and_harmonic_polarised_alike_pm_per_V": 129, "light_polarised_for_that_d": "along [111]", "d_pm_per_V": {"d14": 112}, "refractive_index": 3.41, "miller_ratio_pm_per_V": 0.079}, "measured": ["Measured: refractive index 3.4 (zincblende, 300 K).", "Measured: refractive index 3.6 (at 1-2 THz).", "Measured: refractive index 3.6 (zincblende, single crystal, n0)."], "ground_state": {"method": "r²SCAN", "program": "dft", "energy_above_hull_meV_per_atom": 0, "magnetic_order": "none"}, "notes_on_the_results": {"notes": ["Miller's ratio is the powder's d over the cube of the mean linear susceptibility. The run bounds its own numerical error at 0.12 pm/V in an entry of d.", "The remaining notes are on the crystal's structure and ground state.", "At its size, the gap in r²SCAN is typically 20 to 40% too narrow, by our tests, and can be under half the real one."]}, "run_times": {"this_property": ["r²SCAN DFPT Raman tensors and χ⁽²⁾ with their ground state (2 atoms, 6×6×6 k-mesh, 8×8×8 k-mesh for the field's response in a reduced basis): 36 s on 16 vCPUs (AMD EPYC)."]}}